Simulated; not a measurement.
{"title": "A matched pair for the selective deposition of HfO₂: HfI₄, with no inhibitor, on Cu(111) and on ZrO₂", "precursor": "HfI₄ [hafnium tetraiodide]", "series": ["Selective deposition: each precursor, with no inhibitor, on two surfaces. The first is bare Cu(111), and the second is hydroxylated monoclinic ZrO₂(-111), with 4.5 bridging OH per nm²", "Selective deposition: HfI₄ [hafnium tetraiodide], with no inhibitor, on two surfaces. The first is bare Cu(111), and the second is each member in turn"], "method": "Plane-wave PAW DFT, on periodic slabs. Learned potentials quenched any glass and proposed the poses and paths, and r²SCAN+rVV10 refined the lowest, so it gives the structures, bond lengths and charges. The other functionals' energies are single points on those structures, with hybrids only where the slab has a gap. A lower pose or path may exist, and only a few sorts of first reaction were searched.", "known_errors": "Such calculations failed our test of whether they predict a measured selectivity. A kinetic rule, which we fixed beforehand, turned their energies into a call of growth on one surface, on the other, or with no selectivity. It was right for 22 of 50 published cases (44%), where always saying “no selectivity” is right for 25. Of the 25 selective cases it got 6 and had 3 backwards, and it called 9 of the other 25 selective. Where all the functionals agreed it was right for 19 of 38. On 24 further cases it got 11, as does that same guess. This tests the slabs, the energies and that rule together, and says nothing of any one energy's accuracy. The simpler comparisons of rates that are given here weren't tested themselves, and neither they nor the methods' agreement should be read as a forecast of whether or where a film grows. Each surface is one small, ideal patch, which is taken to stay as it is. A rate is that of the most reactive site that was found, however scarce, so a face with few such sites can seem as reactive as one with many. Steps, grain boundaries, dirt, later reactions, the precursor's decomposition in the gas and the growth of nuclei are left out, so a ratio of first steps' rates isn't a film's selectivity. This method's transition states missed our check against measurements: r²SCAN+rVV10 put 18 of 19, mostly of small molecules on silicon and metals, lower against the gas than experiments do, and was off by 0.38 eV on average (76% of their mean size, or 3.7 decades in a rate at 250 °C), and rev-vdW-DF2 by 0.30 eV (59%). A second check judged r²SCAN+rVV10's mean errors by pass marks that we fixed beforehand. Its measurements are mostly of small molecules, and its desorptions mostly of weakly bound ones, near 200 K. The 55 free-energy barriers to desorption from metals were 22% off, mostly too high, which passes, but is no better than guessing one value for all (rev-vdW-DF2 was 30% off, mostly too low, and misses). Without Au and Ag r²SCAN+rVV10's error is 32%, which would miss. The 31 on bare oxides and graphite were 18% off, which passes (rev-vdW-DF2 was 29% off, and misses). The 20 prefactors of desorption were 1.5 decades off, mostly too high, which only just passes, but is no better than guessing one value for all. The 16 free-energy barriers to a first reaction on metals were 26% off, mostly too low, which misses (rev-vdW-DF2 was 26% off, mostly too low, and misses). The 14 free-energy barriers to a layer's decomposition on metals were 51% off, mostly too high, which misses, and is no better than guessing one value for all (rev-vdW-DF2 was 50% off, and misses). The worst was four times too high, in a perfect layer that left its fragments no free site, and 3 more layers gave no value. The 10 chances that a precursor reacts at a collision were 4.2 decades off, too high in 8, which misses, and is no better than guessing one value for all (rev-vdW-DF2 was 4.0 decades off, too high in 8, and misses). About half of those references are our estimates from the dose that saturates a face, whereas the calculation is for its best site. The 12 chances that H₂ or CH₄ reacts at a collision with a metal were 1.6 decades off, too high in 12, which passes (rev-vdW-DF2 was 1.0 decades off, too high in 10, and passes). The 43 full layers' densities were 27% off, which misses. On metals the outcome was right for 42 of 43 molecules that react on heating, and 18 of 27 that leave whole, which misses. Another 5 of its slowest cases hadn't ended. No rate was checked for a precursor of Mo, Ru or Hf, on a native oxide, or for any precursor on a layer.", "definitions": "Energies are electronic ones, in eV, with no zero-point term. A binding energy, a top and a reaction energy count from the surface and the molecule apart, and are negative where they lie lower. A reaction's top is its highest saddle, or what stands in for one, and its products may lie higher still. Its barrier is that top above the whole molecule's bound state, as it's given. No barrier was searched between that state and the gas or a path's start, so the desorption barrier is taken as the binding's size. A reaction's values are those of the site where its path was followed, and its product may lie lower at another. A table of the fastest reaction's rates takes each method's own fastest at each temperature. A star marks what is bound to the surface, and ·H a molecule or ligand that has taken up a hydrogen.", "rates": {"about": "Rates are by transition-state theory, from each named method's energies on r²SCAN+rVV10's structures, with a value for each temperature. The spread is the range of the methods' logarithms. rev-vdW-DF2 and optB88-vdW are close kin, so their agreement shows little. Gases are ideal, with their translation, rigid rotation, symmetry number and spin. Calculated vibrations are r²SCAN+rVV10's harmonic ones, of the whole molecule and of the surface's light atoms that it engages. A small imaginary one counts as real, and any under 50 cm⁻¹ is raised to that. Every site is taken to cover 0.2 nm², to match the calculated one, to ignore its neighbours and to trap each molecule that strikes it while it's empty. Desorption follows from that by detailed balance. “At once” marks a constant over kT/h, about 10¹³ s⁻¹, where this theory fails and no spread is given. A reaction's rate is how fast an unreacted site is converted for good, if that were its only reaction. A product can fall back until its by-product leaves, or until a further step uses it up, which is assumed to take a second. Only the time that a site spends unreacted is counted, so a rate can exceed that step's. The rate includes the wait for a molecule, so it can't exceed the collisions, and methods that all reach that limit may still differ on the barrier. Tunnelling, other conformers and a weakly bound molecule's free gliding are left out, so the spread isn't the whole error. These are single steps on an ideal face, and not rates of growth.", "celsius": [150, 250, 350], "pressures_Pa": {"precursor": 10}}, "surfaces": {"Cu(111)": {"is": "bare Cu(111)", "work_function_eV": {"r²SCAN+rVV10": 4.93}}, "ZrO₂": {"is": "hydroxylated monoclinic ZrO₂(-111), with 4.5 bridging OH per nm²", "note": "Every OH bridges two Zr, whereas half of those on the like face of HfO₂ are terminal, so the two differ in their sites as well as their cation.", "slab's_band_edges_from_the_vacuum_eV": {"r²SCAN+rVV10": {"highest_filled": -6.52, "lowest_empty": -2.09}, "HSE06-D3(BJ)": {"highest_filled": -7.22, "lowest_empty": -1.67}}}}, "precursor_on_the_clean_surfaces": {"Cu(111)": {"cell": "0.88 nm², 64 atoms before the gas, 4×4 k-points and 510 eV", "whole_molecule": {"held_by": "7 bonds between its Hf and the face's Cu and 8 bonds between its I and the face's Cu", "shortest_distances_Å": {"its Hf to the face's Cu": 2.39, "its I to the face's Cu": 2.74}, "its_most_stretched_bond": "Hf–I, by 10%", "bader_charge_of_the_bound_molecule_e": -0.05, "binding_energy_eV": {"r²SCAN+rVV10": -2.83, "rev-vdW-DF2": -2.14, "optB88-vdW": -2.1, "spread": "0.73 eV (26%)"}, "vibrations": "calculated", "desorption": {"log10_prefactor_per_second_at_250_C": 17.4, "log10_rate_constant_per_second": {"r²SCAN+rVV10": [-15.0, -8.8, -4.6], "rev-vdW-DF2": [-6.8, -2.1, 1.0], "optB88-vdW": [-6.3, -1.8, 1.3], "spread": [8.7, 7.0, 5.9]}}}, "fastest_reaction_by_r²SCAN+rVV10_at_250_C": {"equation": "HfI₄ → HfI₃* + I*", "doubts": ["Some of these results are doubtful; see the notes after them."], "sort": "scission of its Hf–I bond", "lengths_at_its_top_Å": {"Hf–I, parting": 3.89}, "bader_charge_of_the_gas's_atoms_at_its_end_e": 0.03, "barrier_eV": {"r²SCAN+rVV10": 0.2, "rev-vdW-DF2": 0.16, "optB88-vdW": 0.14, "spread": "0.06 eV (30%)"}, "top_eV": {"r²SCAN+rVV10": -2.63, "rev-vdW-DF2": -1.97, "optB88-vdW": -1.96, "spread": "0.67 eV (25%)"}, "reaction_energy_eV": {"r²SCAN+rVV10": -2.74, "rev-vdW-DF2": -2.12, "optB88-vdW": -2.14, "spread": "0.62 eV (23%)"}, "vibrations": "calculated", "log10_prefactor_per_second_at_250_C": 12.3, "notes_on_the_results": {"doubts": ["By r²SCAN+rVV10 at 250 °C its product mostly falls back, so its rate rests on the assumed further step, and would be higher if that is quicker, as when its parts move apart on the metal or one of them desorbs."]}}}, "ZrO₂": {"cell": "1.33 nm², 126 atoms before the gas, 1×1 k-points and 540 eV", "doubts": ["Some of these results are doubtful; see the notes after them."], "whole_molecule": {"held_by": "2 bonds between its Hf and the face's O, 2 bonds between its I and the face's Zr and 3 hydrogen bonds between its I and the face's H", "shortest_distances_Å": {"its Hf to the face's O": 2.06, "its I to the face's Zr": 3.34, "its I to the face's H": 2.38}, "its_most_stretched_bond": "Hf–I, by 10%", "bader_charge_of_the_bound_molecule_e": -0.06, "binding_energy_eV": {"r²SCAN+rVV10": -3.29, "rev-vdW-DF2": -2.76, "optB88-vdW": -2.96, "HSE06-D3(BJ)": -4.14, "ωB97M-V": -3.66, "spread": "1.38 eV (42%)"}, "vibrations": "calculated", "desorption": {"log10_prefactor_per_second_at_250_C": 17.8, "log10_rate_constant_per_second": {"r²SCAN+rVV10": [-20.2, -12.9, -8.0], "rev-vdW-DF2": [-13.8, -7.7, -3.6], "optB88-vdW": [-16.2, -9.6, -5.3], "HSE06-D3(BJ)": [-30.2, -21.0, -14.8], "ωB97M-V": [-24.6, -16.5, -11.0], "spread": [16.4, 13.3, 11.2]}}}, "fastest_reaction_by_r²SCAN+rVV10_at_250_C": {"equation": "O–H* + HfI₄ → O–HfI₃* + HI", "doubts": ["Its top is the highest structure on the lowest way through all that DFT's search calculated, and may be no true saddle.", "Some of these results are doubtful; see the notes after them."], "sort": "exchange of its I with the face's O–H", "lengths_at_its_top_Å": {"O–H, parting": 2.02, "H–I, forming": 1.64, "Hf–O, forming": 1.96}, "barrier_eV": {"r²SCAN+rVV10": 0.89, "rev-vdW-DF2": 0.79, "optB88-vdW": 0.75, "HSE06-D3(BJ)": 1.05, "ωB97M-V": 0.93, "spread": "0.30 eV (34%)"}, "top_eV": {"r²SCAN+rVV10": -2.4, "rev-vdW-DF2": -1.97, "optB88-vdW": -2.21, "HSE06-D3(BJ)": -3.08, "ωB97M-V": -2.73, "spread": "1.11 eV (46%)"}, "reaction_energy_with_the_by_product_in_the_gas_eV": {"r²SCAN+rVV10": -2.02, "rev-vdW-DF2": -1.69, "optB88-vdW": -1.87, "HSE06-D3(BJ)": -2.56, "ωB97M-V": -2.38, "spread": "0.87 eV (43%)"}, "desorption_barrier_of_the_by_product_eV": {"r²SCAN+rVV10": 0.62, "rev-vdW-DF2": 0.53, "optB88-vdW": 0.6, "HSE06-D3(BJ)": 0.75, "ωB97M-V": 0.51, "spread": "0.24 eV (39%)"}, "vibrations": "calculated", "log10_prefactor_per_second_at_250_C": 13.4, "notes_on_the_results": {"doubts": ["An approximate top stands in for its transition state, so its rate is rough."]}}, "other_reactions": [{"equation": "HfI₄ → HfI₃* + I*", "r²SCAN+rVV10": {"top_eV": -2.83, "reaction_energy_eV": -3.31}, "notes_on_the_results": {"doubts": ["At 250 °C its product mostly falls back."]}}], "notes_on_the_results": {"doubts": ["The face has rearranged under the bound molecule, in that 1 of its Zr–O bonds parted. The binding includes that, and no barrier to it was searched for."]}}}, "comparison": {"about": "These are calculated steps on ideal slabs, and no forecast of whether or where a film grows, even where the methods agree. A rule that we built on such steps called 22 of 50 published cases of selective deposition rightly (44%), where always saying “no selectivity” gets 25. What follows comes from the same states as the rates above. The precursor's uptake is how often an empty site gains it for at least a second. Where the bound molecule stays that long, every collision is assumed to count, less any that a calculated saddle before that state turns back. Otherwise it's the collisions times the chance of its likeliest reaction that leaves its central atom there. It has a range where a product can fall back or carry that atom off, or where the whole molecule, if it ignored its neighbours, would fill most sites but leaves within a second, as the further step that uses that state up takes a second or no time. Where r²SCAN+rVV10 has a by-product leave within that second, its calculated exit is the further step, and gives no range.", "log10_of_the_precursor's_uptake_on_Cu(111)_over_that_on_ZrO₂": {"r²SCAN+rVV10": [0.0, 0.0, 0.0], "rev-vdW-DF2": [0.0, 0.0, -0.9], "optB88-vdW": [0.0, 0.0, -0.8], "spread": [0.0, 0.0, 0.9]}, "at_250_C": "By r²SCAN+rVV10, on Cu(111) the precursor binds by 2.8 eV and stays, and is assumed to be taken up at every collision, which is an upper limit, as any barrier on its way in is left out. On ZrO₂ the precursor binds by 3.3 eV and stays, and is assumed to be taken up at every collision, which is an upper limit, as any barrier on its way in is left out. On ZrO₂ the face has to rearrange to reach its bound state. Its calculated uptake is within tenfold on the two by all 3 methods. It's over 1 s⁻¹ on both by all 3 methods."}, "run_times": {"about": "Measured hours of all the calculations that this pair draws on, most of which other records share. A card is a GPU.", "programs": ["dft", "dft", "PET-MAD-S 1.6.0", "simple-dftd3 1.7"], "r²SCAN+rVV10": {"core_hours": 174.88}, "rev-vdW-DF2": {"core_hours": 11.06}, "optB88-vdW": {"core_hours": 14.96}, "HSE06-D3(BJ)": {"core_hours": 23.8, "card_hours": 0.01}, "ωB97M-V": {"core_hours": 90.93, "card_hours": 0.02}, "searches, and other runs": {"core_hours": 95.66, "card_hours": 0.09}}}